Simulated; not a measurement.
{"series": "The residual resistivity of silicides with W on sites of the other element, about 12 for each 100 of all the crystal's sites", "what_changes": "the host", "about": "These values are gathered from the members' own records, and the series may have further members that aren't given here. A pair of members is compared in the methods that have both. The methods disagree on it if two put it in opposite orders, each by more than any stated margin, and it's otherwise too close to tell if one is within that margin. Signs are counted likewise. A percentage is null where the mean size is within the margin. Agreement between methods doesn't show that they're right.", "quantities": [{"quantity": "the residual resistivity, in µΩ·cm", "methods_and_checks": ["The Kubo–Greenwood formula on plane-wave DFT in VASP, with our own extrapolation from an added scattering rate η to none, in three random supercells of about 200 sites, with their atoms at rest after relaxations by a learned potential and then PBEsol. The cells' scatter leaves a value unsure by several per cent or more, in all the methods alike, so close members' order is unsure. We didn't calculate whether a crystal would hold so much disorder. We compared about 680 of our results with about 3 defects for each 100 sites, in PBEsol, with the dilute limit by another method and program, which they needn't match exactly. In hosts with ample carriers, about 530 defects with no spin gave a median of 0.99 times that limit, with four fifths between 0.78 and 1.22 times, and all between 0.3 and 2.5. Another 70 weak scatterers, whose limit is under 5 µΩ·cm, gave 0.8 to 2.3 times, and 34 that were run with spin 0.2 to 1.9. In semimetals and other hosts with few carriers, 46 gave 0.1 to 3.3 times. That leaves out the cases that we call unresolved and ten whose guests lay in another place, and no larger amount was compared. The functionals share these errors, so their spread is no bound on them. This method narrowly passed its lab check on crystals. r²SCAN (or PBEsol, for three with moments) was off by a factor of 1.32 on average, where our limit for passing is 1.35, against the measured residual resistivities of 21 crystals with 2 to 26% of vacancies or solutes. It gave 0.6 to 1.3 times the measured value, but 3.5 times for one nitride whose perfect crystal is unstable. It put in the right order all ten pairs that differ only in amount, and whose measured values differ by over 20%. None had interstitials or exchanged atoms, and none was of NiAl, TiN, Ru, Mo, Rh or Ir."], "members": [{"member": "NiSi (MnP type), with 12.0 for each 100 of all its sites, which is 24% of its Ni sites", "note": "A cell changed its shape by 9%, which a film's surroundings might not allow. So it may no longer have the named structure.", "r²SCAN": 207.0, "PBEsol": 201.0, "LDA": 199.0}, {"member": "NiSi2 (fluorite), with 12.1 for each 100 of all its sites, which is 36% of its Ni sites", "note": "In the relaxation up to 18 of a cell's atoms on sites moved by over 0.6 Å, so many of its defects may have changed their form, and the name says only how they began. A cell changed its shape by 4%, which a film's surroundings might not allow. A relaxation stopped early, with forces of up to 0.12 eV/Å and pressures of up to 0.3 GPa.", "r²SCAN": 229.0, "PBEsol": 215.0, "LDA": 211.0}, {"member": "TiSi2 (C54), with 11.9 for each 100 of all its sites, which is 36% of its Ti sites", "r²SCAN": 85.2, "PBEsol": 80.6, "LDA": 80.1}], "agreement": {"margin": 2.0, "all methods": {"on_each_member's_sign": {"agree": 3, "disagree": 0}, "on_each_pair's_order": {"agree": 3, "disagree": 0}}, "PBEsol against r²SCAN": {"on_each_member's_sign": {"agree": 3, "disagree": 0}, "on_each_pair's_order": {"agree": 3, "disagree": 0}, "mean_difference": -8.2, "mean_absolute_difference_as_percent_of_the_mean_size": 4.7, "mean_absolute_difference_in_changes_between_members_as_percent_of_their_mean_size": 6.5}, "LDA against r²SCAN": {"on_each_member's_sign": {"agree": 3, "disagree": 0}, "on_each_pair's_order": {"agree": 3, "disagree": 0}, "mean_difference": -10.4, "mean_absolute_difference_as_percent_of_the_mean_size": 6.0, "mean_absolute_difference_in_changes_between_members_as_percent_of_their_mean_size": 9.0}}}]}